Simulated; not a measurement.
{"formula": "Cd(SH)Cl", "space_group": "Pmn2_1", "property": "orbital make-up of the electronic states", "method": {"name": "r²SCAN, with Löwdin's projections of the states", "program": "our DFT code", "known_error": "In our tests on 61 crystals, our DFT code and VASP agreed within 0.05 eV on a centre and 1 point on a share nine times in ten, but another choice of orbitals often changes a share by 10 to 60% of itself, and typically moves a centre by 0.1 eV, or by 0.3 for an early metal's d and 0.7 for a metal's p."}, "notes": ["Our DFT code projects the states on free atoms' orbitals, made orthogonal by Löwdin's method, and our own script averages over energy, so counts and shares are approximate.", "A shell's centre is the mean energy of the middle 80% of its filled states, over all its element's atoms, and its marks are the means around their 10% and 90% points. Its count includes its share of the bonds, so a formally empty shell has one too.", "In our tests against measurement (in arXiv:1505.05245 and arXiv:2007.11150), r²SCAN put the d states of Zn and Cd 1.6 to 3.2 eV too high.", "Energies are from the valence-band top, and states are counted down to −12 eV, or −17 for Cd 4d, S 3p and Cl 3p. A shell may have gaps between its marks, so its centre is a mean and needn't be a level. Weight in a distant band can pull a mark far out, and the centre too.", "The shares of the highest filled and the lowest empty state are means over any states that are degenerate with them. Those within 0.3 eV can differ, since a flatter band nearby can outweigh that state.", "The remaining notes are on the crystal's structure and ground state.", "The gap in r²SCAN is typically 20 to 30% too narrow, by our tests."], "caution": "Some of these results are doubtful; see the notes after them.", "values": {"filled_shells": {"Cd 4d": {"electrons_per_atom": 10.0, "centre_eV": -7.49, "lower_mark_eV": -7.7, "upper_mark_eV": -7.1}, "H 1s": {"electrons_per_atom": 0.5, "centre_eV": -4.69, "lower_mark_eV": -6.1, "upper_mark_eV": -3.6}, "S 3p": {"electrons_per_atom": 4.9, "centre_eV": -2.46, "lower_mark_eV": -5.3, "upper_mark_eV": -0.5}, "Cl 3p": {"electrons_per_atom": 5.7, "centre_eV": -2.43, "lower_mark_eV": -4.3, "upper_mark_eV": -1.3}}, "shares_within_0.3_eV_of_the_valence_band_top_percent": {"S 3p": 89, "Cl 3p": 5, "Cd 4d": 4, "the rest": 2}, "shares_within_0.3_eV_of_the_conduction_band_bottom_percent": {"S 3p": 7, "Cl 3p": 3, "H 1s": 1, "the rest": 89}, "shares_of_the_highest_filled_state_percent": {"S 3p": 90, "Cl 3p": 5, "Cd 4d": 4, "the rest": 1}, "shares_of_the_lowest_empty_state_percent": {"S 3p": 4, "Cl 3p": 2, "H 1s": 1, "the rest": 93}}, "structure": {"cell": {"a": 3.972, "b": 6.561, "c": 6.05}, "sites": [["Cd", "2a", 0, 0.2404, 0], ["H", "2a", 0, 0.7766, 0.1002], ["S", "2a", 0, 0.9134, 0.2668], ["Cl", "2a", 0, 0.5829, 0.7413]], "relaxed_in": "r²SCAN", "starting_structure": "a calculated one, made by putting other elements into a structure from the Materials Project or the Crystallography Open Database and relaxing it with the learned potential PET-OMat"}, "ground_state": {"method": "r²SCAN", "program": "our DFT code", "energy_above_hull_meV_per_atom": 0, "magnetic_order": "none"}, "notes_on_the_results": {"notes": ["The rest of the states lies in shells that aren't named, such as most elements' outer s, or in no orbital, as between the atoms. At the conduction-band bottom it is so large that the named shells are a poor description. Most metals' empty p shells aren't projected on, so their neighbours' counts and shares take in part of that weight."]}, "run_times": {"this_property": ["Our DFT code, r²SCAN single point with density of states (8 atoms, 112 k-points, 1,134-point k-mesh for the density of states): 27 s on 16 vCPUs (AMD EPYC)."]}}